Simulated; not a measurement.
{"formula": "RbCuAuBr6", "space_group": "P1", "property": "refractive index and optical absorption", "method": {"name": "r²SCAN+rVV10 by independent particles, moved to HSE06's gap, without excitons, local fields, phonons or spin–orbit coupling", "program": "dft", "known_error": "We have no test on magnets, and in our tests on 54 other crystals with direct gaps over 1.2 eV, it missed the refractive index measured below the gap by 3% on average."}, "notes": ["The onsets share the error of HSE06's gap. In our tests on 44 magnetic insulators of 3d metals, HSE06 missed the measured gap, mostly an edge of absorption, by 0.7 eV on average, and was usually too wide.", "Coordinates of k are in the reciprocal axes of the conventional cell.", "The remaining notes are on the crystal's structure and ground state.", "r²SCAN binds monovalent Cu in halides too weakly against divalent Cu and the metal, by 0.3 to 0.5 eV for each Cu atom in our tests against measurement. So it makes the real CuCl, CuBr and CuI unstable, and halides with less Cu too stable.", "Without a U, the gap in r²SCAN+rVV10 of a compound with moments on an open d shell can be several times too narrow.", "r²SCAN+rVV10 can choose the wrong magnetic order, or give one to a crystal that really has none."], "caution": "Some of these results are doubtful; see the notes after them.", "values": {"refractive_index_at_long_wavelengths": 2.19, "electronic_permittivity": 4.9, "refractive_index_at_589_nm": 2.78, "refractive_index_at_589_nm_by_polarisation": {"at 48° from b": 1.95, "at 41° from a": 2.78, "at 45° from b": 3.62}, "birefringence_at_long_wavelengths": 0.722, "birefringence_at_589_nm": 1.672, "abbe_number": null, "onset_of_direct_absorption_at_1_per_μm_eV": 2.04, "onset_above_band_gap_eV": 0.17, "onset_of_direct_absorption_at_10_per_μm_eV": 2.21, "direct_absorption_at_589_nm_per_μm": 3.3, "efficiency_of_an_ideal_solar_cell_0.5_μm_thick_by_direct_absorption_percent": 19.5}, "structure": {"cell": {"a": 5.916, "b": 6.232, "c": 8.279, "alpha": 92.19, "beta": 92.99, "gamma": 111.55}, "sites": [["Rb", "1a", 0, 0, 0], ["Cu", "1a", 0.7678, 0.4524, 0.2468], ["Au", "1a", 0.4311, 0.5251, 0.5676], ["Br", "1a", 0.1793, 0.5972, 0.1874], ["Br", "1a", 0.4299, 0.1937, 0.3866], ["Br", "1a", 0.46, 0.8517, 0.7498], ["Br", "1a", 0.6076, 0.3296, -0.0209], ["Br", "1a", 0.8264, 0.7478, 0.4605], ["Br", "1a", 1.0351, 0.306, 0.6604]], "relaxed_in": "r²SCAN+rVV10", "starting_structure": "a calculated one from the Alexandria database"}, "ground_state": {"method": "r²SCAN+rVV10", "program": "dft", "energy_above_hull_meV_per_atom": 71, "magnetic_order": "ferromagnetic", "kind_of_order_is_decided_in_this_method": false}, "notes_on_the_results": {"notes": ["Every transition is moved up by 1.07 eV, which makes the least direct gap 2.04 eV, as in HSE06. The band gap in HSE06 is 1.87 eV, and without a phonon or the flip of a spin nothing is absorbed between the two.", "The transition across r²SCAN+rVV10's least direct gap, at a point near k = (0.03, −0.21, 0.29), is weak: its Kane energy 2|p|²/m is 0.07 eV, as a mean over polarisations. No transition at that point up to 3.0 eV higher has a mean Kane energy of 1 eV.", "Some polarisation reaches 1 per μm at 2.04 eV, and at 2.16 eV all of them do, a spread of 0.12 eV. The first polarisation lies at 48° from c and the last at 17° from a, 81° apart.", "Up to 9 eV, the mean ε₂, smoothed by 0.1 eV, has peaks of 5.6 at 2.8 eV, 2.2 at 4.2 eV, 2.3 at 4.8 eV and 2.5 at 5.8 eV.", "Light of 589 nm lies above the direct gap, so the index there is the real part of a complex one, which we haven't tested and which can change fast with the wavelength. The mean index rises by 0.2061 from 656 to 486 nm, for an Abbe number of 8.7, which doesn't count, since the crystal absorbs at or near those wavelengths.", "The mean indices, the absorption, its onsets and the efficiency are from n and k averaged over the three principal polarisations, whose permittivities are the eigenvalues of the complex tensor. The electronic permittivity is the mean of those eigenvalues in the static limit, and so needn't be the mean index squared. At 589 nm the three polarisations have indices of 1.95, 2.79 and 3.61, and coefficients 4πk/λ of 1.4, 0.62 and 7.9 per μm. The onsets that are given for single polarisations are for linear ones, which needn't be these. Where the polarisations differ much, a real film or powder can be far from their mean, depending on its grains' size and orientation.", "Sunlight (AM1.5G) offers 17.7 mA/cm² above the band gap of 1.87 eV, of which a film 500 nm thick on a mirror, with no reflection at its front, absorbs 13.5 by direct transitions. With only the radiative loss of a perfect absorber with that gap, a film's efficiency would be 19.5%. That is as uncertain as the absorption near the edge.", "The shift exceeds the gap that it corrects, so the strength of the absorption near the edge is uncertain. Where that absorption is strong, the index is uncertain too, even at long wavelengths. In a magnet one shift for all transitions is crude, and those within an ion's own shell, which colour many such crystals, are missing. If p, d or f levels of Au form a band edge, spin–orbit coupling mixes them, which can brighten a weak or forbidden transition, though not one that parity forbids, and can shrink the spread between polarisations.", "The remaining notes are on the crystal's structure and ground state.", "The crystal's relaxation moved far from the starting structure.", "The magnetic order is undecided, since the lowest states are too close to rank with confidence.", "The gap depends on the order: in r²SCAN+rVV10 and on the same k-points, another state, with opposed spins and no net moment, has a gap that is 0.06 eV wider."]}, "run_times": {"this_property": ["HSE06 single point with band energies (9 atoms, 24 k-points, bands at 9 k-points, spin-polarised): 50 s on 16 vCPUs (Intel Xeon).", "r²SCAN+rVV10 single point with independent-particle optics (9 atoms, 168 k-points, 84-point k-mesh for the optics, 95 bands, k·p interpolation between the k-points, spin-polarised): 99 s on 16 vCPUs (Intel Xeon).", "r²SCAN+rVV10 single point with independent-particle optics (9 atoms, 168 k-points, 1 k-point for the optics, 15 empty bands, spin-polarised): 2.1 min on 16 vCPUs (Intel Xeon).", "Together these used 74 vCPU-minutes."]}}